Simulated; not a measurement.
{"material": "amorphous Hf₅₉Si₄₁ oxide", "family": "amorphous high-κ oxides", "design": {"base": "Hf", "second": "Si", "second_percent": 41, "third": null, "third_percent": 0, "fourth": null, "fourth_percent": 0, "nitrogen": 0}, "nominal_atomic_percent": {"Hf": 19.67, "O": 66.67, "Si": 13.67}, "method": "One cell of this glass, which learned potentials quenched from the melt and DFT then relaxed. One cell's values scatter about the glass's. Springs kept the hot anions from pairing. So fast a quench leaves more disorder than a real glass has, and the composition may really crystallise or unmix. VASP then calculated the cells in r²SCAN+rVV10 at one k-point, without spin. A cell counts as relaxed if no force is over 0.15 eV/Å. A learned potential proposes how the ions follow a strain or a field, and directions in which it slides are pinned. That can leave one cell's modulus a fifth too high. The moduli are Voigt's averages, an upper bound. Neighbours are counted within 1.32 times the cation's usual distance to its three nearest anions, and their means are over the cations. The mean bond length averages each kind of bond's median. The formation energy is from the elements' crystals and molecules, whose runs had their own cutoff and k-meshes, with no correction. The electrons' responses are plain r²SCAN's. The spectrum is of independent electrons on a finer mesh, with the empty bands raised by HSE06's shift. Tauc's line is fitted where α is 30,000 to 200,000 per cm, and no gap is given where it ends well below the cells' lowest transitions. The index is at 633 nm, from ε∞ in a finite field, with that spectrum's dispersion.", "check_against_measurements": {"summary": "Against measurements on dense films and bulk glasses of oxides and oxynitrides, this method's mean error, and its root-mean-square error in a change, were: density 1% low and 5% (45 cases); Young's modulus 18% low and 21% (29 cases); index 1% high and 3% (34 cases); dielectric constant κ 3% low and 37% (76 cases); Tauc gap 13% low and 23% (31 cases, and 1 with no value). Over amorphous materials of all sorts, they were 1% high and 2% for 50 bond lengths, and 1% high and 13% for 53 coordination numbers. No formation energy or thermal conductivity was compared.", "properties": {"density": {"bar": "met", "least_change_taken_as_resolved": "12%"}, "Young's modulus": {"bar": "missed, with an error in a change of 21% (23% among films), against a bar of 11% and 64% for predicting no change", "least_change_taken_as_resolved": "26%"}, "refractive index": {"bar": "missed, with an error in a change of 4.1% among films, against a bar of 3.5% and 19% for predicting no change", "least_change_taken_as_resolved": "7%"}, "dielectric constant κ": {"bar": "missed, with an error in a change of 37% (45% among films), against a bar of 15% and 90% for predicting no change", "least_change_taken_as_resolved": "57%"}, "Tauc gap": {"bar": "missed, with an error in a change of 23%, against a bar of 9% and 39% for predicting no change", "least_change_taken_as_resolved": "26%"}, "mean bond length": {"bar": "missed, with an error in a change of 2.7% among films, against a bar of 2% and 22% for predicting no change", "least_change_taken_as_resolved": "4%"}, "mean coordination number": {"bar": "missed, with an error in a change of 13% (15% among films), against a bar of 10% and 69% for predicting no change", "least_change_taken_as_resolved": "17%"}}}, "atoms_in_the_cell": {"Hf": 20, "O": 68, "Si": 14}, "density_g_per_cm3": 6.851, "youngs_modulus_gpa": 144.313, "mean_coordination": 5.5, "mean_bond_length_angstrom": 1.97, "formation_energy_ev_per_atom": -3.396, "static_dielectric_constant": 13.387, "refractive_index": 1.897, "tauc_gap_ev": 6.138, "bulk_modulus_gpa": 106.633, "shear_modulus_gpa": 56.618, "electronic_dielectric_constant": 3.517, "hse06_gap_between_levels_at_gamma_ev": 6.068, "failures": [], "structure_from_the_learned_potential": {"cubic_cell_side_angstrom": 10.716, "positions_angstrom": {"Hf": [[10.715, 4.956, 3.248], [6.573, 3.965, 7.812], [3.066, 4.255, 9.506], [7.606, 2.433, 3.427], [9.387, 5.902, 8.93], [3.803, 4.538, 3.918], [6.666, 9.973, 3.129], [6.067, 7.201, 7.667], [2.903, 9.942, 6.581], [1.415, 8.554, 3.638], [9.382, 3.306, 5.948], [10.251, 7.801, 0.946], [0.153, 9.279, 8.378], [1.106, 1.785, 8.291], [3.743, 9.625, 1.223], [9.15, 7.934, 5.834], [7.129, 8.356, 0.147], [1.507, 1.647, 4.826], [5.632, 4.378, 0.933], [2.991, 6.409, 1.241]], "O": [[9.869, 7.517, 7.732], [5.758, 9.226, 1.324], [2.939, 1.418, 6.401], [3.942, 3.661, 5.646], [0.03, 7.58, 4.627], [2.069, 4.759, 0.524], [0.195, 1.926, 6.527], [7.275, 3.68, 5.192], [1.548, 10.388, 5.031], [0.422, 8.779, 10.226], [7.581, 3.493, 1.527], [4.119, 7.343, 7.331], [10.457, 9.366, 2.466], [1.704, 10.607, 8.096], [8.596, 9.79, 10.714], [10.199, 0.518, 9.023], [6.009, 1.17, 4.335], [5.498, 8.743, 4.229], [6.811, 6.236, 1.109], [4.739, 0.343, 2.467], [1.014, 3.222, 9.777], [3.276, 2.065, 8.749], [4.427, 5.443, 10.424], [2.043, 5.062, 3.286], [8.321, 3.146, 7.604], [8.373, 1.673, 10.481], [3.004, 8.46, 5.112], [5.398, 3.109, 2.874], [1.785, 8.32, 7.492], [4.521, 4.057, 8.057], [10.623, 0.71, 0.784], [9.379, 4.116, 10.196], [4.384, 6.278, 4.646], [0.019, 3.896, 1.638], [4.774, 10.209, 7.122], [7.322, 0.222, 7.144], [1.99, 10.187, 2.22], [5.444, 2.102, 7.044], [6.988, 5.942, 3.72], [2.293, 5.946, 8.75], [3.403, 7.954, 2.795], [6.78, 3.697, 9.9], [8.679, 1.471, 5.236], [2.129, 3.582, 7.422], [9.299, 6.198, 2.348], [7.836, 8.228, 2.342], [1.975, 6.013, 6.249], [10.507, 4.728, 7.447], [3.203, 2.117, 3.725], [9.642, 9.86, 6.658], [3.309, 8.018, 0.195], [1.109, 7.135, 2.042], [6.206, 5.48, 6.379], [9.334, 3.575, 3.831], [7.854, 0.753, 2.503], [6.206, 8.401, 9.204], [0.689, 3.977, 5.189], [4.426, 2.813, 0.123], [7.404, 5.782, 8.513], [8.116, 9.675, 4.739], [7.261, 7.929, 6.391], [3.467, 0.289, 10.586], [8.811, 5.759, 5.582], [5.655, 0.88, 9.231], [8.763, 7.231, 10.361], [4.472, 5.412, 2.193], [0.123, 5.959, 10.429], [0.359, 1.258, 3.273]], "Si": [[2.598, 6.892, 7.499], [8.126, 3.223, 10.711], [0.458, 0.108, 2.157], [5.833, 0.599, 7.61], [7.292, 5.315, 5.184], [1.185, 4.67, 6.614], [3.841, 2.801, 7.019], [4.298, 1.464, 9.932], [4.738, 1.648, 3.401], [4.232, 7.799, 4.242], [9.399, 0.453, 10.467], [8.415, 0.027, 5.942], [7.713, 6.597, 2.42], [0.419, 4.365, 0.147]]}}, "structure_relaxed_by_dft": {"cubic_cell_side_angstrom": 10.698, "positions_angstrom": {"Hf": [[0.004, 4.986, 3.265], [6.55, 3.963, 7.798], [3.048, 4.233, 9.497], [7.615, 2.433, 3.426], [9.356, 5.899, 8.921], [3.802, 4.524, 3.916], [6.67, 9.963, 3.116], [6.065, 7.208, 7.633], [2.884, 9.92, 6.574], [1.423, 8.528, 3.63], [9.367, 3.322, 5.947], [10.205, 7.8, 0.966], [0.154, 9.262, 8.374], [1.098, 1.774, 8.278], [3.737, 9.595, 1.227], [9.156, 7.909, 5.815], [7.1, 8.349, 0.117], [1.499, 1.655, 4.827], [5.62, 4.369, 0.939], [2.988, 6.387, 1.24]], "O": [[9.858, 7.504, 7.718], [5.752, 9.203, 1.322], [2.924, 1.406, 6.396], [3.909, 3.654, 5.651], [0.025, 7.495, 4.575], [2.054, 4.744, 0.528], [0.189, 1.922, 6.519], [7.247, 3.675, 5.177], [1.536, 10.367, 5.033], [0.407, 8.765, 10.222], [7.573, 3.497, 1.527], [4.113, 7.336, 7.318], [10.428, 9.36, 2.492], [1.708, 10.584, 8.104], [8.578, 9.769, 0.002], [10.171, 0.517, 9.004], [6.02, 1.157, 4.333], [5.502, 8.73, 4.216], [6.781, 6.232, 1.096], [4.736, 0.333, 2.469], [0.999, 3.208, 9.764], [3.274, 2.054, 8.731], [4.403, 5.432, 10.423], [2.05, 5.085, 3.276], [8.302, 3.148, 7.598], [8.342, 1.668, 10.46], [3.0, 8.443, 5.101], [5.404, 3.098, 2.875], [1.772, 8.303, 7.472], [4.509, 4.052, 8.057], [10.604, 0.706, 0.783], [9.357, 4.109, 10.176], [4.39, 6.261, 4.643], [0.007, 3.913, 1.657], [4.769, 10.189, 7.09], [7.325, 0.215, 7.127], [1.981, 10.157, 2.224], [5.43, 2.097, 7.03], [6.982, 5.961, 3.716], [2.289, 5.932, 8.742], [3.402, 7.933, 2.79], [6.761, 3.702, 9.879], [8.67, 1.476, 5.221], [2.124, 3.567, 7.424], [9.276, 6.179, 2.323], [7.855, 8.223, 2.307], [1.982, 5.999, 6.237], [10.491, 4.716, 7.431], [3.206, 2.113, 3.721], [9.644, 9.839, 6.637], [3.304, 7.999, 0.188], [1.104, 7.136, 2.027], [6.186, 5.47, 6.372], [9.316, 3.596, 3.839], [7.853, 0.758, 2.48], [6.215, 8.449, 9.136], [0.709, 3.959, 5.174], [4.419, 2.803, 0.131], [7.366, 5.792, 8.503], [8.12, 9.658, 4.716], [7.266, 7.885, 6.329], [3.464, 0.279, 10.574], [8.802, 5.724, 5.587], [5.654, 0.877, 9.211], [8.731, 7.219, 10.343], [4.472, 5.398, 2.201], [0.11, 5.952, 10.407], [0.365, 1.276, 3.269]], "Si": [[2.593, 6.881, 7.492], [8.102, 3.22, 10.689], [0.45, 0.114, 2.164], [5.832, 0.591, 7.588], [7.271, 5.311, 5.174], [1.191, 4.656, 6.603], [3.822, 2.789, 7.025], [4.296, 1.454, 9.919], [4.742, 1.641, 3.401], [4.236, 7.784, 4.24], [9.376, 0.453, 10.45], [8.418, 0.027, 5.92], [7.697, 6.592, 2.399], [0.408, 4.357, 0.157]]}}, "run_times": ["melt and quench on the learned potential PET-MAD-S 1.6 (with VASP's single points, to correct its pressure), 5 runs (99 to 102 atoms): 5,980 to 8,177 s each on 4 vCPUs (AMD EPYC).", "r²SCAN+rVV10 relaxation in VASP, 6 runs (99 to 102 atoms): 258 to 719 s each on 16 vCPUs (AMD EPYC, Intel Xeon).", "r²SCAN response to a field in VASP, 4 runs (102 atoms): 1,196 to 2,881 s each on 16 vCPUs (AMD EPYC, Intel Xeon).", "r²SCAN+rVV10 force constants in VASP, 4 runs (102 atoms): 516 to 762 s each on 16 vCPUs (AMD EPYC, Intel Xeon).", "r²SCAN+rVV10 elastic constants in VASP, 6 runs (99 to 102 atoms): 845 to 1,359 s each on 16 vCPUs (AMD EPYC, Intel Xeon).", "HSE06 levels in VASP, 4 runs (102 atoms): 194 to 267 s each on 16 vCPUs (AMD EPYC, Intel Xeon).", "r²SCAN optical spectrum in VASP, 4 runs (102 atoms): 442 to 910 s each on 16 vCPUs (AMD EPYC, Intel Xeon).", "melt and quench on the learned potential PET-MAD-S 1.6 (102 atoms): 8,624 s on 4 vCPUs (AMD EPYC)."]}